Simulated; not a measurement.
{"formula": "NH6AsO4", "space_group": "I-42d", "property": "dielectric response", "method": {"name": "r²SCAN perturbation theory, at 0 K", "program": "dft", "known_error": "In our tests against measurements, in r²SCAN, electronic permittivities of main-group and closed-shell compounds were typically 4% too high (65 crystals), but no tested crystal was molecular or hydrogen-bonded."}, "notes": ["The indices and the reflectance, at normal incidence, hold well below the gap and above the vibrations, and the polarisability is by Clausius and Mossotti's relation. A single permittivity is a mean over directions, and the single index and the reflectance follow from the mean electronic permittivity. The principal indices are listed lowest first, and the birefringence is their spread.", "Tensors have x along a and y in the plane of a and b, and a Born tensor is that of the atom at its site's listed position, with a row for each direction of the field. An element's sites are numbered in the structure's order.", "The listed frequencies are harmonic, at Γ and transverse, with each degenerate set given once, and a negative one is imaginary. Stability away from Γ wasn't calculated.", "The remaining notes are on the crystal's structure and ground state.", "The gap in r²SCAN is typically 20 to 30% too narrow, by our tests."], "caution": "Some of these results are doubtful; see the notes after them.", "structure": {"cell": {"a": 7.583, "c": 7.798}, "sites": [["N", "4a", 0, 0, 0], ["H", "8d", 0.3451, 0.25, 0.125], ["H", "16e", 0.0194, 0.6104, 0.3245], ["As", "4b", 0, 0, 0.5], ["O", "16e", 0.0916, 0.6604, 0.8718]], "relaxed_in": "r²SCAN", "starting_structure": "a calculated one from the Materials Project"}, "values": {"static_permittivity": null, "electronic_permittivity": 2.47, "ionic_permittivity": null, "refractive_index": 1.57, "principal_refractive_indices": [1.511, 1.599, 1.599], "birefringence": 0.088, "reflectance_below_the_gap": 0.049, "electronic_polarisability_Å3_per_formula_unit": 8.79, "static_permittivity_tensor": null, "electronic_permittivity_tensor": [[2.56, 0, 0], [0, 2.56, 0], [0, 0, 2.28]], "born_charges_e": [{"site": "N", "mean": -0.73, "tensor": [[-0.81, -0.03, 0], [0.03, -0.81, 0], [0, 0, -0.56]]}, {"site": "H1", "mean": 1.07, "tensor": [[0.19, 0, 0], [0, 2.77, -0.15], [0, -0.75, 0.26]]}, {"site": "H2", "mean": 0.52, "tensor": [[0.25, 0.12, 0.05], [0.17, 0.89, 0.27], [0.05, 0.28, 0.42]]}, {"site": "As", "mean": 3.14, "tensor": [[3.14, -0.4, 0], [0.4, 3.14, 0], [0, 0, 3.14]]}, {"site": "O", "mean": -1.66, "tensor": [[-2.27, -0.34, -0.37], [-0.13, -1.51, -0.35], [-0.57, -0.41, -1.19]]}], "infrared_active_frequencies_cm-1": [-714, -713, 53, 132, 176, 185, 195, 302, 327, 339, 350, 394, 409, 596, 887, 920, 923, 1267, 1270, 1388, 1415, 1498, 1527, 1765, 3276, 3282, 3286], "permittivity_that_each_adds": null, "other_optical_frequencies_cm-1": [85, 171, 198, 233, 268, 348, 474, 486, 537, 591, 772, 865, 883, 1084, 1245, 1383, 1386, 1444, 1692, 1735, 1790, 3239, 3241, 3271], "highest_polar_longitudinal_frequency_cm-1": 3332}, "measured": ["Measured: refractive index 1.5101 (at 1000 nm, along c).", "Measured: refractive index 1.58 (single crystal, in the basal plane, approximate, visible).", "Measured: refractive index 1.522 (at 589.3 nm, along c)."], "ground_state": {"method": "r²SCAN", "program": "dft", "energy_above_hull_meV_per_atom": 34, "magnetic_order": "none"}, "notes_on_the_results": {"notes": ["The static permittivity is too unsure to count as a result. A vibration at Γ is imaginary, at 714i cm⁻¹, so in r²SCAN the crystal would distort, unless zero-point motion or heat holds it. The ions' response holds only at a minimum. Moving the atoms along the vibration at 714i cm⁻¹ would lower the space group to Cc or C2, or further, depending on how its components are combined. From the electrons and the real vibrations alone, the static permittivity would be 8.72 in the plane of a and b and 4.57 along c, with a mean of 7.34. That leaves out a polar vibration that came out imaginary or at zero, so a real crystal's value may be far higher for a field along that vibration's dipole.", "The lowest optical vibration's kinetic energy is 75% H, 13% O and 11% As, and the highest one's 91% H.", "By site, the lowest vibration's kinetic energy is 73% H1, 13% O and 11% As.", "A proton lies in a short hydrogen bond, which harmonic vibrations describe poorly.", "The remaining notes are on the crystal's structure and ground state.", "Learned potentials relaxed some other structures of this formula and put them higher, and DFT didn't calculate them, so one may still be lower."]}, "run_times": {"this_property": ["r²SCAN DFPT Γ-point phonons, permittivity and Born charges with their ground state (24 atoms, 45 k-points, further k-points of its own for the field's response): 32 s on 16 vCPUs (AMD EPYC)."]}}